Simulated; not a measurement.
{"formula": "Rb2VCl6", "space_group": "Immm", "property": "relaxed structure and formation energy", "method": {"name": "r²SCAN+U+rVV10 (U = 1 eV on V)", "program": "dft", "known_error": "On oxides and halides with a U in our tests, it missed measured formation enthalpies by 0.03 eV per atom and volumes by 2% on average. Its competing phases and elements may have used any of our builds. Put on one zero, their energies agreed within 0.13 meV per atom in nine of ten, but about one magnetic run in fifty ended in another state."}, "notes": ["A learned potential took the relaxation's first steps, and DFT finished it. No distortion of lower symmetry was looked for, except any that an order of spins or orbitals brings, so the crystal may be unstable against one.", "The hull is built from a list of measured and predicted phases of these elements, in the same method. Most of those were relaxed by a learned potential and then loosely by DFT, which in a few left the potential's cell as it was.", "The energies of the metals with a U, and of O₂, F₂ and Cl₂, each have a shift that is fitted to measured formation enthalpies.", "A label such as Cl1 counts that element's sites, in the structure's order.", "The formation energy is relative to bcc Rb, V's fitted energy and Cl₂'s fitted energy.", "In our tests on five chlorides and bromides, the gap in r²SCAN with a U was up to 1.5 eV too narrow.", "r²SCAN+U+rVV10 can choose the wrong magnetic order, or give one to a crystal that really has none.", "A U can give moments to a compound with one d electron that really has none, as it does the metal SrVO₃, and VO₂, whose ions really pair.", "With a U, an order of the d orbitals can distort a crystal far more than it really does."], "caution": "Some of these results are doubtful; see the notes after them.", "structure": {"cell": {"a": 6.854, "b": 6.891, "c": 9.959}, "sites": [["Rb", "4i", 0, 0, 0.2503], ["V", "2b", 0, 0.5, 0.5], ["Cl", "4j", 0.5, 0, 0.2346], ["Cl", "8n", 0.2629, 0.238, 0]], "relaxed_in": "r²SCAN+U+rVV10 (U = 1 eV on V)", "before_relaxation": {"source": "a guess, made by putting other elements into another crystal's structure, and relaxing or resizing it with learned potentials", "space_group": "I4/mmm", "cell": {"a": 7.106, "c": 9.717}, "sites": [["Rb", "4d", 0, 0.5, 0.25], ["V", "2a", 0, 0, 0], ["Cl", "4e", 0, 0, 0.2363], ["Cl", "8h", 0.2321, 0.2321, 0]]}}, "values": {"formation_energy_eV_per_atom": -1.791, "energy_above_hull_meV_per_atom": 0, "band_gap_eV": 0.93, "gap_is_direct": true, "least_direct_gap_eV": 0.93, "density_g_per_cm3": 3.07, "volume_Å3_per_atom": 26.13, "magnetic_order": "ferromagnetic", "kind_of_order_is_decided_in_this_method": false, "net_moment_μB_per_formula_unit": 1.0, "dimensions_of_bonding": 3, "is_polar": false, "nearest_neighbours_Å": {"V–Cl": 2.31, "Rb–Cl": 3.43}, "neighbours": {"Rb": "12 Cl at 3.43 to 3.49 Å [RbCl₁₂ cuboctahedron]", "V": "6 Cl (4 at 2.31 and 2 at 2.34 Å) [VCl₆ octahedron]", "Cl1": "1 V at 2.34 Å and 4 Rb (2 at 3.43 and 2 at 3.45 Å)", "Cl2": "1 V at 2.31 Å and 4 Rb (2 at 3.48 and 2 at 3.49 Å)"}, "lowest_mixture_of_other_formulas": [{"formula": "Rb3V2Cl9", "space_group": "P6_3/mmc", "share_of_atoms": 0.778, "formation_energy_eV_per_atom": -1.888, "structure_is_by_analogy": true}, {"formula": "RbCl3", "space_group": "Pnma", "share_of_atoms": 0.222, "formation_energy_eV_per_atom": -1.216, "structure_is_by_analogy": true}], "energy_above_that_mixture_meV_per_atom": -52}, "notes_on_the_results": {"notes": ["The lowest orders that were compared lie within 1 meV per magnetic atom of each other, so in this method the crystal would order only below about 10 K, if at all, unless other pairs of spins couple more strongly.", "The crystal's structure is within 0.1 Å of space group I4/mmm.", "The crystal's relaxation began in space group I4/mmm with 9 atoms in the primitive cell, and didn't keep that symmetry.", "Another structure of this formula, one from the Materials Project in space group Fm-3m, is level with the crystal, and has nearly the same volume.", "The relaxed crystal is itself among the listed phases, one built by analogy with a form of Rb₂NbCl₆.", "The magnetic order is undecided, since the lowest states are too close to rank with confidence.", "The gap depends on the order: in r²SCAN+U+rVV10 and on the same k-points, another state, with opposed spins and no net moment, has a gap that is 0.26 eV wider.", "Occupations of the d shells' natural orbitals, out of 1 for each spin, with U = 1 eV on V: V, majority 0.99, 0.43, 0.40, 0.21, 0.20 and minority 0.36, 0.35, 0.16, 0.15, 0.11.", "The electrons with a U may settle in several states, and this is the lowest that a search found in this cell. The orbitals with a U have less symmetry than the starting structure, and the atoms were free to follow.", "The band gap is direct, at the zone-boundary point k = (0, 0, 1). Both edges of the gap belong to the majority spin. Here k is in the reciprocal axes of the conventional cell."]}, "run_times": {"relaxation_and_ground_state": ["The learned potential PET-OMat, first guess at the structure, which DFT may not use (9 atoms): 9 s on 4 vCPUs (AMD EPYC).", "r²SCAN+U+rVV10 single point, 10 runs (9 atoms): from 8 s (3×3×3 k-mesh, spin-polarised, light settings) to 25 s (75 k-points, spin-polarised, light settings) on 4 vCPUs (Intel Xeon), summing to 2.6 min.", "r²SCAN+U+rVV10 single point, 7 runs (spin-polarised): from 7 s (9 atoms, 96 k-points, light settings) to 21 s (18 atoms, 48 k-points, light settings) on 16 vCPUs (Intel Xeon), summing to 88 s.", "r²SCAN+U+rVV10 search for the lowest filling of the orbitals, 3 runs (9 atoms, spin-polarised, light settings): from 20 s (16 k-points) to 3.9 min (2×2×2 k-mesh) on 4 vCPUs (Intel Xeon), summing to 7.1 min.", "r²SCAN+U+rVV10 relaxation, 6 runs (spin-polarised): from 14 s (9 atoms, 180 k-points, 2 steps) to 26 s (9 atoms, 75 k-points, 5 steps) on 16 vCPUs (Intel Xeon), summing to 2.0 min.", "r²SCAN+U+rVV10 single point with band energies, 2 runs (9 atoms, 192 k-points, spin-polarised): 13 s (bands at 5 k-points) and 35 s (bands at 158 k-points) on 16 vCPUs (Intel Xeon).", "Together these used 1.8 vCPU-hours."]}}